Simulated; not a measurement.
{"formula": "MgGa2SiN4", "space_group": "I-42m", "property": "point defect", "of": {"defect": "interstitial H"}, "method": {"name": "HSE06 supercell at one k-point, with the atoms held where r²SCAN left them after a search in PBEsol, and corrected for its size", "program": "VASP 6.6.1, with our DFT code for the band gap and the permittivities, and pydefect 0.10.1 for the correction", "known_error": "Hydrogen's levels were 0.09 eV from measured ones on average in eight semiconductors, though in wide gaps it came out deep where a shallow state is also seen."}, "notes": ["Charges from +1 to −1 were calculated, in a supercell of 80 atoms whose images lie 9.6 Å apart. There, at one mean-value k-point, away from Γ, VASP relaxed ten defect structures with PBEsol, and then, with r²SCAN, the best at each charge that the defect held. A relaxation stops, often at its first step in the second functional, once it is predicted to gain under 4 meV more in the first or 8 meV in the second, and that gain is counted. One that runs out of steps may have up to 50 meV left. The size correction (after Kumagai and Oba) uses a static permittivity of 8.8 to 9.5 by axis.", "Only its likeliest places were calculated, so a lower one may have been missed. Only the nearest neighbours are listed, so longer bonds may be left out.", "The remaining notes are on the crystal's structure and ground state.", "The gap in r²SCAN is typically 20 to 30% too narrow, by our tests."], "caution": "Some of these results are doubtful; see the notes after them.", "values": {"host_band_gap_eV": 4.19, "stable_charges": [1, -1], "transition_levels": [{"charges": "+1/-1", "above_valence_band_eV": 3.21, "below_conduction_band_eV": 0.98}]}, "structure": {"cell": {"a": 4.538, "c": 8.505}, "sites": [["Mg", "2a", 0, 0, 0], ["Ga", "4d", 0, 0.5, 0.25], ["Si", "2b", 0, 0, 0.5], ["N", "8i", 0.2211, 0.2211, 0.3793]], "relaxed_in": "r²SCAN", "starting_structure": "a calculated one from the Alexandria database"}, "ground_state": {"method": "r²SCAN", "program": "our DFT code", "energy_above_hull_meV_per_atom": 29, "magnetic_order": "none"}, "notes_on_the_results": {"notes": ["VASP then ran HSE06 on four of the defect's structures and on the perfect cell, with the atoms held. Those are the states that were stable in r²SCAN or might become so, and the hybrid hasn't tested any other charge. The valence-band top is the perfect cell's highest level, moved by r²SCAN's step from its k-point to the true top, and the gap of 4.2 eV is HSE06's by our DFT code.", "As the Fermi level rises through the gap, the defect's charge goes from +1 to −1. (+1/−1) lies 3.21 eV above the valence-band top and 0.98 eV below the conduction-band bottom. It takes more than one electron at once (negative U), and there the charge 0 lies 0.94 eV higher by a hydrogen-like estimate.", "Counting from the valence-band top, the study from r²SCAN's energies, in the same gap, has (+1/−1) at 3.15 eV.", "At a charge of +1, it has 1 N at 1.03 Å. At a charge of −1, it has 1 Mg at 1.82 Å, 2 Ga at 1.83 Å, 1 Si at 1.86 Å and 1 N at 2.22 Å.", "HSE06 often makes so wide a gap too narrow, by a few tenths of an eV or, in the widest, by over 2 eV, so levels may lie further from one edge or both than is given, and one just inside the true gap may be missed."]}, "run_times": {"this_property": ["Our DFT code, r²SCAN single point (8 atoms, 5×5×5 k-mesh): 7 s on 4 vCPUs (AMD EPYC).", "Our DFT code, HSE06 single point with band energies (8 atoms, 75 k-points, bands at 3 k-points): 24 s on 16 vCPUs (AMD EPYC).", "Our DFT code, r²SCAN single point with band energies (8 atoms, 245 k-points, bands at 4 k-points): 8 s on 4 vCPUs (AMD EPYC).", "Our DFT code, r²SCAN DFPT Γ-point phonons, permittivity and Born charges with their ground state (8 atoms, 5×5×5 k-mesh, further k-points of its own for the field's response): 4 s on one H100 GPU.", "pydefect, finite-size charge corrections, 15 runs: 2 to 4 s each on 4 vCPUs, summing to 36 s.", "Its runs, timed or not, include those on the perfect crystal, and the semilocal search for the defect's structures."]}}